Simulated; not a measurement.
{"formula": "BaSrTiS4", "space_group": "P2_1/m", "property": "point defect", "of": {"defect": "S vacancy", "site": ["S", "2e", 0.9188, 0.25, 0.6399]}, "method": {"name": "HSE06 supercell at one k-point, with the atoms held where r²SCAN+rVV10 left them after a search in PBEsol, and corrected for its size", "program": "VASP 6.6.1, with our DFT code for the band gap and the permittivities, and pydefect 0.10.1 for the correction", "known_error": "Seven anion vacancies' levels were 0.5 eV from measured ones on average."}, "notes": ["The remaining notes are on the crystal's structure and ground state.", "The gap in r²SCAN+rVV10 is typically 20 to 30% too narrow, by our tests."], "caution": "Some of these results are doubtful; see the notes after them.", "values": {"host_band_gap_eV": 3.13, "stable_charges": [2, 1, 0], "further_charges_may_be_stable": true, "transition_levels": [{"charges": "+2/+1", "above_valence_band_eV": 2.29, "below_conduction_band_eV": 0.84}, {"charges": "+1/0", "above_valence_band_eV": null, "below_conduction_band_eV": null}]}, "structure": {"cell": {"a": 6.799, "b": 6.709, "c": 8.652, "beta": 108.51}, "sites": [["Ba", "2e", 0.2219, 0.25, 0.4296], ["Sr", "2e", 0.2805, 0.25, 0.9515], ["Ti", "2e", 0.7203, 0.25, 0.8062], ["S", "2e", 0.902, 0.25, 0.0715], ["S", "2e", 0.9188, 0.25, 0.6399], ["S", "4f", 0.503, 0.0059, 0.2508]], "relaxed_in": "r²SCAN+rVV10", "starting_structure": "a calculated one from the Alexandria database"}, "ground_state": {"method": "r²SCAN+rVV10", "program": "our DFT code", "energy_above_hull_meV_per_atom": 20, "magnetic_order": "none"}, "notes_on_the_results": {"notes": ["Charges from +2 to 0 were calculated, in a supercell of 56 atoms whose images lie 11.3 Å apart. There, at one mean-value k-point, away from Γ, VASP relaxed eight defect structures with PBEsol, and then, with r²SCAN+rVV10, the best at each charge that the defect held. A relaxation stops, often at its first step in the second functional, once it is predicted to gain under 4 meV more in the first or 8 meV in the second, and that gain is counted. One that runs out of steps may have up to 50 meV left. The size correction (after Kumagai and Oba) uses a static permittivity taken as 9 to 74 by axis. In our DFT code's perturbation theory with r²SCAN a polar vibration is too near zero in frequency to fix the permittivity, and that vibration is taken as real and very soft. Of three sites it is on the one that is lowest at a charge of +2, by 0.60 and 0.63 eV in PBEsol. Its other charges were started only there, and on another site its levels may differ.", "VASP then ran HSE06 on three of the defect's structures and on the perfect cell, with the atoms held. Those are the states that were stable in r²SCAN or might become so, and the hybrid hasn't tested any other charge. The valence-band top is the perfect cell's highest level, moved by r²SCAN's step from its k-point to the true top, and the gap of 3.1 eV is HSE06's by our DFT code.", "As the Fermi level rises through the gap, the defect's charge goes from +2 to +1, then 0. (+2/+1) lies 2.29 eV above the valence-band top and 0.84 eV below the conduction-band bottom. (+1/0) isn't settled: at a charge of 0, a further electron may well be held like the one before it, but this method can't show by how much. It isn't known whether the defect can turn negative.", "Counting from the valence-band top, the study from r²SCAN+rVV10's energies, in the same gap, has (+2/+1) at 2.30 eV; (+1/0) at 3.10 eV.", "At a charge of +2, one S atom nearby moves 3.5 Å, into the empty site (so that the vacancy is then on that atom's site), and then has 1 Ti at 2.23 Å, 1 Sr at 3.14 Å and 1 Ba at 3.22 Å. At a charge of +1, with one unpaired electron and 67% of the atoms' spin on one Ti, one S atom nearby moves 3.5 Å, into the empty site (so that the vacancy is then on that atom's site), and then has 1 Ti at 2.29 Å, 1 Sr at 3.14 Å and 2 Ba at 3.16 to 3.26 Å.", "These further numbers aren't settled. By HSE06's own states, at +2, +1 and 0, (+1/0) lies 0.11 eV inside the conduction band.", "At a charge of +2 and +1 the vacancy has moved from the site that is named to a neighbouring one, which may be of another kind. Only the nearest neighbours are listed, so longer bonds may be left out.", "HSE06 often makes so wide a gap too narrow, by a few tenths of an eV or, in the widest, by over 2 eV, so levels may lie further from one edge or both than is given, and one just inside the true gap may be missed."]}, "run_times": {"this_property": ["Our DFT code, r²SCAN single point, 2 runs (14 atoms): 10 s (24 k-points) and 26 s (96 k-points) on 4 vCPUs (AMD EPYC).", "Our DFT code, r²SCAN single point with band energies (14 atoms, 24 k-points, bands at 85 k-points): 18 s on 16 vCPUs (AMD EPYC).", "Our DFT code, r²SCAN single point with band energies, 2 runs (14 atoms, 24 k-points): 13 s (bands at 10 k-points) and 18 s (bands at 28 k-points) on 4 vCPUs (AMD EPYC).", "Our DFT code, HSE06 single point with band energies (14 atoms, 24 k-points, bands at 3 k-points): 99 s on 16 vCPUs (AMD EPYC).", "Our DFT code, r²SCAN single point with band energies (14 atoms, 72 k-points, bands at 4 k-points): 15 s on 4 vCPUs (AMD EPYC).", "Our DFT code, r²SCAN DFPT Γ-point phonons, permittivity and Born charges with their ground state (14 atoms, 48 k-points, further k-points of its own for the field's response): 55 s on 16 vCPUs (AMD EPYC).", "pydefect, finite-size charge corrections, 10 runs: 2 to 4 s each on 4 vCPUs, summing to 27 s.", "Its runs, timed or not, include those on the perfect crystal, and the semilocal search for the defect's structures."]}}